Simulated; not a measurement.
{"formula": "Ba3SrO4", "space_group": "Pm-3m", "property": "infrared spectrum", "method": {"name": "r²SCAN, from the harmonic vibrations at Γ and the Born charges", "program": "dft", "known_error": "In our tests of r²SCAN on 200 measured infrared and Raman lines of 41 crystals, half of the frequencies were within 1.6% and nine in ten within 7%, soft ones worst, but no intensity was compared with a measurement."}, "notes": ["Only a few kinds of bond are examined in naming a mode's motion, so it may also stretch others.", "The lines are at their harmonic, transverse frequencies, and a negative one is imaginary. Stability away from Γ wasn't calculated. Intensities are areas, averaged over directions and for a mole of the formula as it's written. A relative one has the largest as 100, and is null where symmetry forbids the line. Only the main shares of the kinetic energy are given.", "The remaining notes are on the crystal's structure and ground state.", "The gap in r²SCAN is typically 20 to 30% too narrow, by our tests."], "caution": "Some of these results are doubtful; see the notes after them.", "values": {"infrared_active_lines": 5, "strongest_line_cm-1": null, "as_calculated_for_the_unstable_structure": {"strongest_line_cm-1": 147, "its_intensity_km_per_mol": 2708, "total_intensity_km_per_mol": 5782, "highest_polar_longitudinal_frequency_cm-1": 423, "lines": [{"frequency_cm-1": -79, "symmetry": "T1u", "relative_intensity": 65, "raman_active": false, "kinetic_energy": "O 78%, Sr 21%", "motion": "stretches Sr–O"}, {"frequency_cm-1": 82, "symmetry": "T2u", "relative_intensity": null, "raman_active": false, "kinetic_energy": "Ba 95%"}, {"frequency_cm-1": 89, "symmetry": "T1u", "relative_intensity": 0, "raman_active": false, "kinetic_energy": "Ba 52%, Sr 33%"}, {"frequency_cm-1": 147, "symmetry": "T1u", "relative_intensity": 100, "raman_active": false, "kinetic_energy": "O 58%, Ba 31%", "motion": "stretches Ba–O"}, {"frequency_cm-1": 152, "symmetry": "T1u", "relative_intensity": 11, "raman_active": false, "kinetic_energy": "O 48%, Ba 43%", "motion": "stretches Ba–O"}, {"frequency_cm-1": 193, "symmetry": "T2u", "relative_intensity": null, "raman_active": false, "kinetic_energy": "O 95%", "motion": "stretches Ba–O"}, {"frequency_cm-1": 234, "symmetry": "T1u", "relative_intensity": 36, "raman_active": false, "kinetic_energy": "O 90%", "motion": "stretches Ba–O"}]}}, "structure": {"cell": {"a": 5.462}, "sites": [["Ba", "3c", 0, 0.5, 0.5], ["Sr", "1a", 0, 0, 0], ["O", "1b", 0.5, 0.5, 0.5], ["O", "3d", 0.5, 0, 0]], "relaxed_in": "r²SCAN", "starting_structure": "a calculated one from the Materials Project"}, "ground_state": {"method": "r²SCAN", "program": "dft", "energy_above_hull_meV_per_atom": 36, "magnetic_order": "none"}, "notes_on_the_results": {"notes": ["By symmetry, the optical modes are 5T1u, seen in infrared spectra alone; and 2T2u, seen in neither.", "No line or strength counts as a value, since the structure is unstable.", "The Born charges, as means over directions and each element's atoms, are 2.70 for Ba, 2.44 for Sr and −2.64 for O.", "An imaginary frequency means that in r²SCAN the crystal would distort along that vibration. Moving the atoms along the vibration at 79i cm⁻¹ would lower the space group to P4mm, R3m or Amm2, or further, depending on how its components are combined.", "The remaining notes are on the crystal's structure and ground state.", "Another structure of this formula, one from Alexandria in space group Cmmm, lies 13 meV per atom below the crystal."]}, "run_times": {"this_property": ["r²SCAN DFPT Γ-point phonons, permittivity and Born charges with their ground state (8 atoms, 5×5×5 k-mesh, further k-points of its own for the field's response): 16 s on 16 vCPUs (AMD EPYC)."]}}